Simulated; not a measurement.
{"title": "Ge₂H₅* → GeH* + GeH₄(g), at two bonded surface atoms (Si–Ge₂H₅ and Si–H) on otherwise H-covered Si(110)", "sort": "elimination from an adsorbed fragment", "process": "epitaxy on Si from the vapour, or its doping, pretreatment or contamination", "equation": "Ge₂H₅* → GeH* + GeH₄(g)", "surface": "H-covered Si(110): unreconstructed. Each dangling bond bears H, except at the reacting site. The site is two bonded surface atoms (Si and Si), of which the first bears Ge₂H₅ and the second H. In the equation, * marks a group on the surface.", "series": [{"series": "elimination from an adsorbed fragment, as the reaction changes (crystal: Si; face: (110); cover of the other sites: H; site: two bonded surface atoms)", "what_changes": "the reaction", "here": "Ge₂H₅* → GeH* + GeH₄(g), at two bonded surface atoms (Si–Ge₂H₅ and Si–H)"}, {"series": "elimination from an adsorbed fragment, as the face changes (reaction: Ge₂H₅* → GeH* + GeH₄(g); crystal: Si; cover of the other sites: H)", "what_changes": "the face", "here": "(110), at two bonded surface atoms (Si–Ge₂H₅ and Si–H)"}, {"series": "elimination from an adsorbed fragment, as the crystal changes (reaction: Ge₂H₅* → GeH* + GeH₄(g); face: (110); cover of the other sites: H; site: two bonded surface atoms)", "what_changes": "the crystal", "here": "Si, at two bonded surface atoms (Si–Ge₂H₅ and Si–H)"}, {"series": "elimination from an adsorbed fragment, as the site's atoms change (reaction: Ge₂H₅* → GeH* + GeH₄(g); crystal: Si; face: (110); cover of the other sites: H; site: two bonded surface atoms)", "what_changes": "the site's atoms", "here": "at two bonded surface atoms (Si–Ge₂H₅ and Si–H)"}], "method": {"slab": "The slab has 5 atomic layers, and was built at the bulk's r²SCAN+rVV10 lattice constants. Its lowest layer is held, as is the underside's ending of H. The top's reconstruction and cover were chosen, and weren't tested against others. For this record DFT relaxed all but the 24 held atoms of the slab's 90 (Ge₂Si₆₀H₂₈), in a periodic cell of 11.53 by 10.87 Å at 90° (1.25 nm²) that is 27.5 Å high.", "dft": "Plane-wave PAW DFT in our DFT code, with a cutoff of 510 eV (around which the plane waves fade out), a 2×2 mesh of k-points shifted from Γ by 0.5 and 0.5 of a step, Gaussian smearing of 0.02 eV and a dipole correction. Each gas is one molecule in a box, at the same cutoff. Structures were converged on r²SCAN+rVV10's own forces, to 0.03 eV/Å unless a doubt says otherwise, by our optimiser, in which a learned potential only chooses the next point. Each energy is then a single point with a search for lower electronic states, magnetic ones included. The values in HSE06-D3(BJ), rev-vdW-DF2, RPBE and ωB97M-V are such single points on r²SCAN+rVV10's structures, and not those methods' own minima or saddles. RPBE has no dispersion term, so can put a state that dispersion binds, as it does a large adsorbed molecule, far too high.", "search": "Paths were searched with the potential PET-MAD (PET-MAD-S 1.6, learned from r²SCAN without spin), with D3(BJ) added. From 1 choice of reacting atoms it relaxed 112 poses with the bonds half made, tried to climb from 16 of them to saddles, and drove the bonds from 10 other starts, and found 25 paths, repeats included. 6 of the lowest paths were then tried in DFT. The record gives one that runs downhill from the gas if there is one, and otherwise the lowest, preferring those without side reactions. Each saddle has a negative curvature in DFT, and was followed down on both sides. A lower path, or another reaction altogether, may exist.", "clusters": "A value “on a cluster” is the slab's in ωB97M-V, plus the named method's less ωB97M-V's on H12Ge2Si2, which is cut from each structure around the reacting atoms, with H on its 6 cut bonds. A gas is its own cluster. Those runs are our DFT code's, all-electron and scalar-relativistic, with the functionals in x2c-TZVPPall with added diffuse functions, and with no counterpoise correction. CCSD(T) is on restricted Hartree–Fock orbitals, with a frozen core and frozen natural orbitals, in x2c-TZVPPall, and MP2 adds the step to x2c-QZVPPall with diffuse functions, without extrapolating. Whatever the cluster leaves out, such as most of a molecule's binding by dispersion, stays the hybrid's. As a test of the cut, the change from r²SCAN+rVV10 to ωB97M-V in the barrier differs by 0.01 eV between cluster and slab, or 1% of that value.", "zero_point_terms": "They are harmonic, from the vibrations of 8 atoms at and around the reacting bonds, with all the others held. Each is for r²SCAN+rVV10's own states, and needn't suit a method whose value is between others.", "warnings": "The optimiser's points go through the program's interface for dynamics, which can warn of a trajectory's energy whenever the search jumps to an unrelated structure. A real change of electronic state at a given structure shows against its single point, and is then listed as a doubt."}, "known_errors": ["This sort of step hasn't been checked against measurements. Where 17 of our saddles' energies from the gas were set against experiments, mostly for small molecules on silicon and metals, r²SCAN+rVV10 was off by 0.38 eV on average (70% of their mean size), and too low in 16. On the same structures the error was 0.30 eV (55%) in rev-vdW-DF2, 0.28 eV (51%) in RPBE.", "In 94 random steps of this kind, a second search with two to four times the tries found a path more than 0.1 eV lower, or one with no barrier, in 6, where barriers averaged 1.0 eV. Six slower ones hadn't ended, and neither search can find a mechanism that wasn't among its routes.", "On our structures, mostly of non-metals, VASP's single points repeated 133 of r²SCAN+rVV10's barriers to 0.008 eV on average (1% of their mean size), and 159 reaction energies to 0.012 eV (1%). A finer k-mesh moved such values by under 0.01 eV on average (under 1%), and by 0.17 eV at most.", "Energies are electronic ones, extrapolated to no smearing, with no zero-point, thermal or entropy terms and no spin–orbit coupling. They hold for this slab and coverage, and the slab's size wasn't varied for this case."], "reacting_bonds": {"site_and_mechanism": "the group's GeH₃ leaves with one of its own H atoms", "bonds_to_form": ["Ge85–H89"], "bonds_to_break": ["Ge84–Ge85", "Ge84–H89"]}, "outcome": "One saddle was found on the path. The path's largest rise is from the surface before the step to the products apart.", "values": [{"quantity": "barrier", "definition": "The energy of the saddle less that of the surface before the step. The path itself starts 0.04 eV above the latter, and no barrier between those two was calculated.", "eV": {"r²SCAN+rVV10": 1.55, "CCSD(T) on a cluster": 1.69, "HSE06-D3(BJ)": 1.6, "rev-vdW-DF2": 1.43, "RPBE": 1.47, "ωB97M-V": 1.66}, "agreement": "The slab's 4 methods with dispersion span 0.23 eV, or 15% of r²SCAN+rVV10's value.", "zero_point_term_to_add_eV": {"r²SCAN+rVV10": -0.07}}, {"quantity": "reverse barrier", "definition": "The energy of the saddle less that of the path's end.", "eV": {"r²SCAN+rVV10": 0.16, "CCSD(T) on a cluster": 0.24, "HSE06-D3(BJ)": 0.27, "rev-vdW-DF2": 0.28, "RPBE": 0.26, "ωB97M-V": 0.3}, "agreement": "The slab's 4 methods with dispersion span 0.14 eV, or 87% of r²SCAN+rVV10's value.", "zero_point_term_to_add_eV": {"r²SCAN+rVV10": -0.03}}, {"quantity": "largest rise", "definition": "Each method's own largest rise from one state to a later one, between the reactants and the products, among the states that it calculated. In r²SCAN+rVV10 it's from the surface before the step to the products apart.", "eV": {"r²SCAN+rVV10": 1.69, "CCSD(T) on a cluster": 1.83, "HSE06-D3(BJ)": 1.74, "rev-vdW-DF2": 1.43, "RPBE": 1.47, "ωB97M-V": 1.77}, "agreement": "The slab's 4 methods with dispersion span 0.34 eV, or 20% of r²SCAN+rVV10's value.", "zero_point_term_to_add_eV": {"r²SCAN+rVV10": -0.07}}, {"quantity": "reaction energy", "definition": "The energy of the products apart less that of the surface before the step. It's negative where the step releases energy. The surface after was relaxed from this path's end, and may not be in its lowest form.", "eV": {"r²SCAN+rVV10": 1.69, "CCSD(T) on a cluster": 1.83, "HSE06-D3(BJ)": 1.74, "rev-vdW-DF2": 1.42, "RPBE": 1.15, "ωB97M-V": 1.77}, "agreement": "The slab's 4 methods with dispersion agree on the sign, and span 0.35 eV, or 21% of r²SCAN+rVV10's value. RPBE, without dispersion, has the same sign as r²SCAN+rVV10.", "zero_point_term_to_add_eV": {"r²SCAN+rVV10": -0.07}}, {"quantity": "reaction energy before anything leaves", "definition": "The energy of the path's end less that of the surface before the step.", "eV": {"r²SCAN+rVV10": 1.39, "CCSD(T) on a cluster": 1.45, "HSE06-D3(BJ)": 1.33, "rev-vdW-DF2": 1.15, "RPBE": 1.21, "ωB97M-V": 1.36}, "agreement": "The slab's 4 methods with dispersion agree on the sign, and span 0.24 eV, or 17% of r²SCAN+rVV10's value. RPBE, without dispersion, has the same sign as r²SCAN+rVV10.", "zero_point_term_to_add_eV": {"r²SCAN+rVV10": -0.04}}, {"quantity": "desorption energy of what leaves", "definition": "The energy of the products apart less that of the path's end. It includes the surface's relaxation afterwards, and no barrier to it was searched for.", "eV": {"r²SCAN+rVV10": 0.3, "CCSD(T) on a cluster": 0.39, "HSE06-D3(BJ)": 0.41, "rev-vdW-DF2": 0.27, "RPBE": -0.06, "ωB97M-V": 0.41}, "agreement": "The slab's 4 methods with dispersion agree on the sign, and span 0.14 eV, or 47% of r²SCAN+rVV10's value. RPBE, without dispersion, has the opposite sign to r²SCAN+rVV10.", "zero_point_term_to_add_eV": {"r²SCAN+rVV10": -0.03}}], "rate_constants": {"about": "log₁₀ of rates in s⁻¹ over one saddle at one site, by harmonic transition-state theory. Each takes its method's energies, and r²SCAN+rVV10's quantum vibrations of the atoms that the zero-point terms cover, with those under 50 cm⁻¹ raised to that. The spread is that of the methods with dispersion. It isn't the whole error, since tunnelling, other paths, anharmonic motion and the other atoms' entropy are left out. None is given where a barrier is too low for the theory, or from a molecule that the method binds by under 3kT. They haven't been checked against measurements, and aren't rates of growth or etching.", "tables": [{"of": "From the surface before the step over the saddle. The products lie above this saddle, so the whole step can be far slower.", "rates": [{"celsius": 400, "log10_per_second": {"r²SCAN+rVV10": 1.9, "CCSD(T) on a cluster": 0.9, "HSE06-D3(BJ)": 1.6, "rev-vdW-DF2": 2.9, "RPBE": 2.6, "ωB97M-V": 1.1}, "spread_in_decades": 2.0}, {"celsius": 600, "log10_per_second": {"r²SCAN+rVV10": 4.5, "CCSD(T) on a cluster": 3.8, "HSE06-D3(BJ)": 4.3, "rev-vdW-DF2": 5.3, "RPBE": 5.0, "ωB97M-V": 3.9}, "spread_in_decades": 1.5}, {"celsius": 800, "log10_per_second": {"r²SCAN+rVV10": 6.2, "CCSD(T) on a cluster": 5.5, "HSE06-D3(BJ)": 5.9, "rev-vdW-DF2": 6.8, "RPBE": 6.6, "ωB97M-V": 5.7}, "spread_in_decades": 1.3}, {"celsius": 1000, "log10_per_second": {"r²SCAN+rVV10": 7.3, "CCSD(T) on a cluster": 6.8, "HSE06-D3(BJ)": 7.1, "rev-vdW-DF2": 7.8, "RPBE": 7.6, "ωB97M-V": 6.9}, "spread_in_decades": 1.0}]}, {"of": "Backwards from the path's end over the saddle. The molecule can desorb instead, so this doesn't rank gases by how readily they react.", "rates": [{"celsius": 400, "log10_per_second": {"r²SCAN+rVV10": 11.1, "CCSD(T) on a cluster": 10.5, "HSE06-D3(BJ)": 10.3, "rev-vdW-DF2": 10.2, "RPBE": null, "ωB97M-V": 10.1}, "spread_in_decades": 1.0}, {"celsius": 600, "log10_per_second": {"r²SCAN+rVV10": 11.3, "CCSD(T) on a cluster": 10.9, "HSE06-D3(BJ)": 10.7, "rev-vdW-DF2": 10.7, "RPBE": null, "ωB97M-V": 10.5}, "spread_in_decades": 0.8}, {"celsius": 800, "log10_per_second": {"r²SCAN+rVV10": null, "CCSD(T) on a cluster": 11.1, "HSE06-D3(BJ)": 11.0, "rev-vdW-DF2": null, "RPBE": null, "ωB97M-V": 10.8}}, {"celsius": 1000, "log10_per_second": {"r²SCAN+rVV10": null, "CCSD(T) on a cluster": 11.3, "HSE06-D3(BJ)": 11.2, "rev-vdW-DF2": null, "RPBE": null, "ωB97M-V": 11.0}}]}]}, "states": {"about": "All of these are r²SCAN+rVV10's, unless a key names another method. An atom's number is its place in the cell, and a bonded neighbour is any atom within about 1.3 times the sum of the covalent radii, which at a saddle can be a mere contact. Energies count from the surface before the step, with any arriving gas far away. An imaginary wavenumber is from DFT's curvature along a direction that the optimiser's model gave, so its size is a lower limit. Stiff vibrations are the harmonic ones above 1300 cm⁻¹, of the atoms around the reacting bonds alone. Bader's charges are left out where their basins were doubtful, and on a slab with covalent bonds between like atoms, where their signs can mislead. Löwdin's are on another scale, and are too positive by the electrons that their orbitals miss, as their mean shows. A slab's gap and edges are those of the whole thin slab at its k-points, surface states and underside included, so they aren't the material's own. Those points omit Γ, so they can overstate even the slab's gap, and serve only to compare states. Where a molecule has no bound empty level, its LUMO is a state of its box. The dipole is the whole cell's, and is positive where its positive end is on top.", "in_order": [{"state": "the surface before the step", "is": "a minimum", "energy_eV": 0.0, "lengths_Å": {"Ge85–H89": 3.25, "Ge84–Ge85": 2.41, "Ge84–H89": 1.53}, "stiff_vibrations_per_cm": [2100, 2127, 2130, 2141, 2146], "bonded_neighbours_Å": {"Ge84": "H89 1.53, H90 1.53, Si5 2.39, Ge85 2.41", "Ge85": "H87 1.52, H88 1.52, H86 1.53, Ge84 2.41", "H89": "Ge84 1.53"}, "loewdin_charges_e": {"Ge84": 0.14, "Ge85": 0.27, "H89": -0.03, "mean of all atoms": 0.04}, "gap_eV": {"r²SCAN+rVV10": 2.05, "HSE06-D3(BJ)": 2.49}, "band_edges_from_the_vacuum_eV": {"r²SCAN+rVV10": {"highest_filled": -5.3, "lowest_empty": -3.25}, "HSE06-D3(BJ)": {"highest_filled": -5.54, "lowest_empty": -3.06}}, "dipole_e_Å": -0.01}, {"state": "the path's start", "is": "a minimum", "energy_eV": 0.04, "lengths_Å": {"Ge85–H89": 3.21, "Ge84–Ge85": 2.41, "Ge84–H89": 1.53}}, {"state": "the saddle", "is": "a saddle", "energy_eV": 1.55, "lengths_Å": {"Ge85–H89": 1.87, "Ge84–Ge85": 2.53, "Ge84–H89": 1.71}, "angles_deg": {"Ge84–Ge85–H89": 43, "Ge84–H89–Ge85": 90}, "imaginary_wavenumber_per_cm": 355, "stiff_vibrations_per_cm": [1546, 2023, 2106, 2136, 2164], "bonded_neighbours_Å": {"Ge84": "H90 1.55, H89 1.71, Si5 2.43, Ge85 2.53", "Ge85": "H86 1.52, H87 1.52, H88 1.53, H89 1.87, Ge84 2.53", "H89": "Ge84 1.71, Ge85 1.87"}, "loewdin_charges_e": {"Ge84": -0.04, "Ge85": 0.43, "H89": 0.03, "mean of all atoms": 0.04}, "gap_eV": {"r²SCAN+rVV10": 2.05, "HSE06-D3(BJ)": 2.49}, "dipole_e_Å": 0.16}, {"state": "the path's end", "is": "a minimum", "energy_eV": 1.39, "lengths_Å": {"Ge85–H89": 1.56, "Ge84–Ge85": 3.15, "Ge84–H89": 2.04}, "stiff_vibrations_per_cm": [1927, 1949, 2158, 2188, 2208], "bonded_neighbours_Å": {"Ge84": "H90 1.57, Si5 2.49", "Ge85": "H87 1.51, H86 1.52, H88 1.52, H89 1.56", "H89": "Ge85 1.56"}, "loewdin_charges_e": {"Ge84": 0.04, "Ge85": 0.45, "H89": -0.03, "mean of all atoms": 0.04}, "gap_eV": {"r²SCAN+rVV10": 1.93, "HSE06-D3(BJ)": 2.38}, "dipole_e_Å": 0.24}, {"state": "the surface after the step", "is": "a minimum", "stiff_vibrations_per_cm": [1948], "bonded_neighbours_Å": {"Ge84": "H90 1.57, H78 1.88, Si5 2.51"}, "loewdin_charges_e": {"Ge84": 0.09, "mean of all atoms": 0.04}, "gap_eV": {"r²SCAN+rVV10": 1.71, "HSE06-D3(BJ)": 2.19}, "band_edges_from_the_vacuum_eV": {"r²SCAN+rVV10": {"highest_filled": -5.32, "lowest_empty": -3.61}, "HSE06-D3(BJ)": {"highest_filled": -5.53, "lowest_empty": -3.35}}, "dipole_e_Å": -0.03, "other_bonds_since_the_reactants": "H78–Ge84 formed"}, {"state": "the leaving gas", "is": "a molecule of GeH₄", "lengths_Å": {"Ge85–H89": 1.52}, "stiff_vibrations_per_cm": [2166, 2175, 2175, 2176], "bonded_neighbours_Å": {"Ge85": "H86 1.52, H88 1.52, H87 1.52, H89 1.52", "H89": "Ge85 1.52"}, "loewdin_charges_e": {"Ge85": 0.39, "H89": -0.04, "mean of all atoms": 0.05}, "homo_lumo_gap_eV": {"r²SCAN+rVV10": 8.5, "HSE06-D3(BJ)": 8.66}}]}, "structures": {"about": "Positions in Å of the reacting groups and the atoms that hold them, with the vacuum along +z. The slab is periodic in its plane, so two bonded atoms may be printed a cell apart. The minima and saddles are r²SCAN+rVV10's.", "the path's start": "Si5 5.77 2.67 14.93; Ge84 5.79 3.52 17.17; Ge85 5.80 1.69 18.74; H86 5.72 2.28 20.15; H87 4.62 0.75 18.54; H88 7.09 0.89 18.63; H89 7.04 4.35 17.44; H90 4.57 4.39 17.47", "the saddle": "Si5 5.75 2.71 14.92; Ge84 5.54 3.65 17.15; Ge85 7.20 2.55 18.71; H86 7.06 3.46 19.92; H87 6.58 1.17 18.91; H88 8.69 2.35 18.41; H89 7.23 3.44 17.07; H90 5.95 5.14 17.14", "the path's end": "Si5 5.69 2.80 14.95; Ge84 5.06 4.07 17.00; Ge85 6.36 1.86 18.82; H86 5.88 2.49 20.12; H87 5.36 0.88 18.25; H88 7.74 1.22 18.99; H89 6.61 2.99 17.77; H90 6.31 5.03 16.99"}, "run_times": ["relaxations with the learned potential PET-MAD and D3(BJ) (90 atoms): 24 s on 8 vCPUs (Intel Xeon).", "search for the step's paths with the learned potential PET-MAD and D3(BJ) (90 atoms): 1,211 s on 16 vCPUs (AMD EPYC).", "r²SCAN+rVV10 relaxation in our DFT code, with the learned potential PET-MAD choosing the steps, 2 runs (85 to 90 atoms): 36 to 68 s each on 16 vCPUs (AMD EPYC).", "r²SCAN+rVV10 single point in our DFT code, with a search for lower electronic states, 6 runs (85 to 90 atoms): 90 to 404 s each on 16 vCPUs (AMD EPYC).", "r²SCAN+rVV10 search for saddles and their ends in our DFT code, with the learned potential PET-MAD choosing the steps (90 atoms): 1,153 s on 16 vCPUs (AMD EPYC).", "r²SCAN+rVV10 relaxation of a molecule in our DFT code, with the learned potential PET-MAD choosing the steps (5 atoms): 29 s on 8 vCPUs (AMD EPYC).", "r²SCAN+rVV10 single point of a molecule in our DFT code, with a search for lower electronic states (5 atoms): 32 s on 8 vCPUs (AMD EPYC).", "rev-vdW-DF2 single point of a molecule in our DFT code, with a search for lower electronic states (5 atoms): 19 s on 8 vCPUs (AMD EPYC).", "RPBE single point of a molecule in our DFT code, with a search for lower electronic states (5 atoms): 14 s on 8 vCPUs (AMD EPYC).", "HSE06-D3(BJ) single point of a molecule in our DFT code, with a search for lower electronic states (5 atoms): 55 s on 8 vCPUs (Intel Xeon).", "ωB97M-V single point of a molecule in our DFT code, with a search for lower electronic states (5 atoms): 64 s on 8 vCPUs (Intel Xeon).", "rev-vdW-DF2 single point in our DFT code, with a search for lower electronic states (90 atoms): 75 s on 16 vCPUs (AMD EPYC).", "RPBE single point in our DFT code, with a search for lower electronic states (90 atoms): 43 s on 16 vCPUs (AMD EPYC).", "HSE06-D3(BJ) single point in our DFT code, with a search for lower electronic states (90 atoms): 13 s on one H200.", "ωB97M-V single point in our DFT code, with a search for lower electronic states (90 atoms): 48 s on one H200.", "rev-vdW-DF2 single points on 3 structures in our DFT code, with a search for lower electronic states (90 atoms): 220 s on 16 vCPUs (Intel Xeon).", "RPBE single points on 3 structures in our DFT code, with a search for lower electronic states (90 atoms): 149 s on 16 vCPUs (AMD EPYC).", "HSE06-D3(BJ) single points on 3 structures in our DFT code, with a search for lower electronic states (90 atoms): 41 s on one H200.", "ωB97M-V single points on 3 structures in our DFT code, with a search for lower electronic states (90 atoms): 150 s on one H200.", "r²SCAN+rVV10 force constants by finite differences in our DFT code, 4 runs (85 to 90 atoms): 165 to 580 s each on 16 vCPUs (AMD EPYC).", "r²SCAN+rVV10 force constants by finite differences in our DFT code (5 atoms): 195 s on 8 vCPUs (Intel Xeon).", "single points of a molecule or a capped cluster in HSE06-D3(BJ), ωB97M-V, r²SCAN+rVV10, in a triple-zeta basis, in our DFT code, 5 runs (5 to 16 atoms): 7 to 17 s each on 8 vCPUs (AMD EPYC).", "CCSD(T) of a molecule or a capped cluster in a triple-zeta basis, with MP2 in a quadruple-zeta one, in our DFT code, 3 runs (16 atoms): 35 to 54 s each on 16 vCPUs (AMD EPYC, Intel Xeon).", "CCSD(T) of a molecule or a capped cluster in a triple-zeta basis, with MP2 in a quadruple-zeta one, in our DFT code, 2 runs (5 to 11 atoms): 12 to 123 s each on 8 vCPUs (AMD EPYC, Intel Xeon)."]}